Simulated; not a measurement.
{"property": "formation energy and charge levels of a defect in a 2D semiconductor or insulator", "host": "monolayer PdS₂ (pentagonal)", "formula": "PdS2", "defect": "Os on a site of Pd", "symbol": "Os_Pd", "series": ["Atoms on a site of Pd, in monolayer PdS₂, with what is put in changing", "Monolayers with Os on the site of a cation, with the host changing"], "method": "Plane-wave PAW DFT in our DFT code, on a free-standing monolayer that repeats only in its plane, with no symmetry and no vibrations. r²SCAN+rVV10 made 77 rough relaxations in a cell of 48 sites at one k-point, from different sites, remade bonds, random moves and net spins, and from the lowest neutral shapes among 120 relaxations in a learned potential. The search had no starts from the learned potential PET-MAD. In 3,051 other cases its starts gave a neutral form over 0.1 eV (4% of a typical gap) below the other first starts' in 1.0%, and such a form of another defect in 2.4%. That test covered only neutral states. r²SCAN+rVV10 relaxed the lowest few at each charge in the main cell of 72 sites at Γ, and HSE06, which has no dispersion here, relaxed the lowest few of those, and each charge's shape at the next. r²SCAN+rVV10 also tried HSE06's lowest. rev-vdW-DF2 relaxed only r²SCAN+rVV10's lowest, or failing that HSE06's. Each of these three functionals has its own lattice, which is held. Forces were brought under 0.025 eV/Å. The charges from −2 to +2 were tried. The screened hybrid is a single point on HSE06's structure. It is r²SCAN with a share of exact exchange that follows the sheet's calculated screening, from 7% at short range to 100% at long range. Spin–orbit coupling is only in the values that name it, which are single points with any moment along the normal. Each listed charge's lowest state in the main cell was tested by our DFT code's search for lower electronic states. A charged cell is corrected to a lone defect by our own form of the dielectric-slab correction (after Komsa and others, Phys. Rev. X 4, 031044), with r²SCAN+rVV10's static polarisabilities and the far atoms' potentials.", "lab_check_and_known_error": "This kind missed its lab check for levels, sites and ionisation energies, and passed it for the type of doping. The levels were measured by tunnelling in Mo and W dichalcogenides on substrates, while these sheets are free, and are themselves uncertain by 0.1 to 0.35 eV. With spin–orbit shifts added, HSE06's one-electron levels missed 21 measured depths by 0.30 eV on average (14% of the gap, against a mark of 10%), mostly by being shallower, and ordered 87% of clearly different pairs rightly. Its charge transition levels missed 12 by 0.29 eV (15%), the screened hybrid's by 0.27 (14%), and both ordered only 55% rightly. HSE06 had the measured type of doping in 24 of 26 cases, and the site, shape or spin in 10 of 14, some of them measured on thicker crystals, and two hosts' ionisation energies missed by 3% on average. Before doubtful measurements were set aside those were 25 of 29, 10 of 15 and, for three hosts, 6%. No formation energy was checked against a measurement. In r²SCAN+rVV10, and mostly in Mo and W dichalcogenides, a cell about twice as large moved formation energies and levels by 0.02 eV on average (under 1% of the mean energy or gap), though a shallow carrier's can move by 0.2. In that functional VASP repeated 49 formation energies to 0.02 eV on average (0.7% of their mean size), and 99 levels to under 0.01 eV (0.3% of the gap). In 59 cases from across this kind, a search with three times the starts found an HSE06 state that was over 0.1 eV lower (4% of a typical gap) at 10 of 195 charges, by up to 0.85 eV, though at none in a Mo or W dichalcogenide.", "definitions": "A defect counts as named while its guests stay near their sites and no other atom leaves its own by most of a bond. Other defects of the same atoms, such as swaps, weren't searched in full. Charge transition levels are thermodynamic, between the lowest shapes and spins found at each charge, and include the weakly screened energy of charging a sheet in vacuum. Of the band gaps, only the screened hybrid's and G₀W₀'s have that energy too, so a level just beyond another method's edge (a negative depth) can be inside a free sheet's gap. The screened hybrid's depths can be a few tenths of an eV too large, as its gap is mostly wider than G₀W₀'s and lacks spin–orbit coupling. A substrate or a dielectric would narrow the gap, and make donors and acceptors shallower. A carrier spreads over the cell if its mean weight on the outer half of the atoms is over 60% of that on all. A charge that is only such a carrier isn't counted, and a method that doesn't hold a charge has no value for its levels. A defect that is positive at mid-gap acts as a donor, and one that is negative as an acceptor, while a neutral one may still be a deep trap. There two charges are given where a level lies within 0.1 eV, and a neutral defect's spread carrier counts as given up. The screening length is 2π times the in-plane polarisability. One-electron levels are Kohn–Sham eigenvalues above that method's valence band, aligned by the far atoms with no charge correction. They're among the ten bands on either side of the last filled one, less those that spread over the cell. Without spin or spin–orbit coupling each holds two electrons. HSE06's solid reservoirs have r²SCAN+rVV10's cells, which are scaled to its own minimum unless they hold layers, chains or molecules. In a limit that is rich in one of the host's elements, the monolayer sets the other's, and no further compound is considered. A method in which the monolayer is unstable against its elements has no such limits. Heights count from the bent sheet, and nearest atoms are in Å from the defect's middle, with z along the normal. Moments are Hirshfeld's. A small v is a vacancy.", "notes": ["HSE06 suits metals poorly, so its formation energies that rest on metallic Pd are less sure, though the levels don't rest on that. In HSE06, r²SCAN+rVV10 and rev-vdW-DF2 that metal has a cohesion of about 3.0, 4.4 and 4.0 eV an atom.", "HSE06 suits metals poorly, so its formation energies that rest on metallic Os are less sure, though the levels don't rest on that. In HSE06, r²SCAN+rVV10 and rev-vdW-DF2 that metal has a cohesion of about 7.5, 8.6 and 8.7 eV an atom.", "Os_Pd(+1) bends or strains the whole cell, so its energy depends on the cell's size.", "In HSE06 the level to the charge +2 lies well inside the valence band, and isn't listed.", "In HSE06 the level to the charge -2 lies well inside the conduction band, and isn't listed.", "In HSE06 the charge +1 is stable over less than 0.15 eV, which is within the method's error."], "host_values": {"lattice_constants_Å": {"HSE06": [5.427, 5.524], "r²SCAN+rVV10": [5.407, 5.526], "rev-vdW-DF2": [5.435, 5.551]}, "bonds_in_HSE06_Å": {"S–S": [2.08], "Pd–S": [2.31, 2.32]}, "band_gap_eV": {"HSE06": 2.19, "screened hybrid": 2.76, "r²SCAN+rVV10": 1.44, "rev-vdW-DF2": 1.3, "r²SCAN+rVV10 with spin–orbit coupling": 1.41, "G₀W₀ from r²SCAN, on HSE06's structure": 2.49}, "valence_band_from_the_vacuum_eV": {"HSE06": -6.2, "screened hybrid": -6.53, "r²SCAN+rVV10": -5.75, "rev-vdW-DF2": -5.78, "r²SCAN+rVV10 with spin–orbit coupling": -5.75}, "static_screening_length_in_r²SCAN+rVV10_Å": 24.8, "formation_energy_eV_per_formula_unit": {"HSE06": -1.29, "r²SCAN+rVV10": -0.65, "rev-vdW-DF2": -0.58}}, "formation_energy_when_neutral_eV": {"from hcp Os and fcc Pd": {"HSE06": 2.45, "r²SCAN+rVV10": 2.43, "rev-vdW-DF2": 2.55}, "on the two limits": "They are lower bounds, since a guest's own compounds with the host's elements may form first, which can raise them by several eV.", "S-rich, with Os from hcp Os": {"HSE06": 1.16, "r²SCAN+rVV10": 1.78, "rev-vdW-DF2": 1.97}, "Pd-rich, with Os from hcp Os": {"HSE06": 2.45, "r²SCAN+rVV10": 2.43, "rev-vdW-DF2": 2.55}}, "charge_with_the_Fermi_level_at_mid_gap": {"HSE06": "0", "screened hybrid": "0", "r²SCAN+rVV10": "0", "rev-vdW-DF2": "0"}, "charges_stable_within_the_gap": {"HSE06": [1, 0, -1], "screened hybrid": [1, 0, -1]}, "charge_transition_levels": [{"transition": "(+1/0)", "from_the_vacuum_eV": {"HSE06": -6.07, "screened hybrid": -5.98, "r²SCAN+rVV10": -5.83, "rev-vdW-DF2": -5.79, "r²SCAN+rVV10 with spin–orbit coupling": -5.82}, "above_the_valence_band_eV": {"HSE06": 0.13, "screened hybrid": 0.54, "r²SCAN+rVV10": -0.08, "rev-vdW-DF2": -0.01, "r²SCAN+rVV10 with spin–orbit coupling": -0.07}, "below_the_conduction_band_eV": {"HSE06": 2.05, "screened hybrid": 2.21, "r²SCAN+rVV10": 1.51, "rev-vdW-DF2": 1.31, "r²SCAN+rVV10 with spin–orbit coupling": 1.48}}, {"transition": "(0/-1)", "from_the_vacuum_eV": {"HSE06": -4.24, "screened hybrid": -4.36, "r²SCAN+rVV10": -4.4, "rev-vdW-DF2": -4.66, "r²SCAN+rVV10 with spin–orbit coupling": -4.39}, "above_the_valence_band_eV": {"HSE06": 1.96, "screened hybrid": 2.17, "r²SCAN+rVV10": 1.35, "rev-vdW-DF2": 1.12, "r²SCAN+rVV10 with spin–orbit coupling": 1.36}, "below_the_conduction_band_eV": {"HSE06": 0.22, "screened hybrid": 0.59, "r²SCAN+rVV10": 0.08, "rev-vdW-DF2": 0.17, "r²SCAN+rVV10 with spin–orbit coupling": 0.05}}], "agreement_of_the_methods": "HSE06, r²SCAN+rVV10 and rev-vdW-DF2 agree on the sign of the formation energy from the elements, and span 0.12 eV, or 5% of the largest. HSE06, screened hybrid, r²SCAN+rVV10 and rev-vdW-DF2 agree on its charge at mid-gap. From the vacuum, the 4 functionals' (+1/0) levels span 0.28 eV, or 13% of HSE06's gap. From the vacuum, the 4 functionals' (0/-1) levels span 0.42 eV, or 19% of HSE06's gap.", "states": [{"charge": 1, "method": "HSE06", "net_spin_μB": 1, "structure": "One Os lies on a site of Pd, with 4 S at 2.17 (×2) and 2.29 (×2) Å. The sheet bends by 0.6 Å across the cell.", "largest_moments_μB": ["Os 0.73", "S 0.09", "S 0.08"], "Bader_charges_e": ["Os +0.74"], "one_electron_levels_in_the_gap_eV": {"HSE06": ["1.24: up, empty, 51% on S, 36% on Os, 13% on Pd", "1.96: up, empty, 54% on S, 45% on Pd", "1.28: down, empty, 45% on Os, 40% on S, 15% on Pd", "1.54: down, empty, 47% on S, 43% on Os, 11% on Pd", "2.00: down, empty, 53% on S, 44% on Pd"], "r²SCAN+rVV10 with spin–orbit coupling": ["0.54: empty", "0.74: empty", "0.91: empty", "1.23: empty", "1.26: empty"]}, "charge_correction_eV": 0.7, "nearest_atoms": ["Os 0.00 0.00 0.01", "S -0.62 2.07 -0.26", "S 0.62 -2.07 0.28", "S 2.20 0.54 -0.33", "S -2.20 -0.54 0.36", "S -3.39 0.60 -0.93", "S 3.39 -0.60 0.95"], "next_states_found": [{"higher_by_eV": {"HSE06": 0.11}, "net_spin_μB": 3, "structure": "One Os lies on a site of Pd, with 4 S at 2.27 (×2) and 2.29 (×2) Å. The sheet bends by 0.2 Å across the cell."}]}, {"charge": 0, "method": "HSE06", "net_spin_μB": 2, "structure": "One Os lies on a site of Pd, with 4 S at 2.27 (×2) and 2.33 (×2) Å.", "largest_moments_μB": ["Os 1.65", "S 0.09", "S 0.09"], "Bader_charges_e": ["Os +0.75"], "one_electron_levels_in_the_gap_eV": {"HSE06": ["0.06: up, filled, 65% on S, 23% on Pd, 12% on Os", "0.25: down, filled, 48% on S, 38% on Os, 14% on Pd", "1.77: down, empty, 44% on Os, 39% on S, 17% on Pd", "2.04: down, empty, 74% on Os, 19% on S, 7% on Pd"], "r²SCAN+rVV10 with spin–orbit coupling": ["0.06: filled", "0.20: filled", "0.87: empty", "1.05: empty"]}, "nearest_atoms": ["Os 0.00 0.00 0.00", "S -0.58 2.15 0.49", "S 0.57 -2.15 -0.49", "S 2.16 0.60 -0.65", "S -2.16 -0.61 0.65", "S 3.31 -0.60 0.63", "S -3.31 0.60 -0.63", "S 0.60 3.41 -0.68", "S -0.60 -3.41 0.68"], "next_states_found": [{"higher_by_eV": {"HSE06": 0.21}, "net_spin_μB": 2, "structure": "One S lies 1.43 Å inwards and 0.14 Å sideways from a site of S, with 1 S at 2.10 Å, 1 Os at 2.22 Å and 1 Pd at 2.30 Å. One Os lies 0.38 Å along the normal from a site of Pd, with 4 S at 2.22, 2.26, 2.28 and 2.31 Å. Those two sites are 2.32 Å apart. The sheet bends by 0.5 Å across the cell."}, {"higher_by_eV": {"HSE06": 0.33}, "net_spin_μB": 0, "structure": "One Os lies on a site of Pd, with 4 S at 2.17 (×2) and 2.31 (×2) Å. The sheet bends by 0.4 Å across the cell."}]}, {"charge": -1, "method": "HSE06", "net_spin_μB": 1, "structure": "One Os lies on a site of Pd, with 4 S at 2.29 (×2) and 2.30 (×2) Å.", "largest_moments_μB": ["Os 1.00"], "Bader_charges_e": ["Os +0.57"], "one_electron_levels_in_the_gap_eV": {"HSE06": ["0.10: up, filled, 71% on S, 28% on Pd", "0.64: up, filled, 45% on Os, 42% on S, 13% on Pd", "0.89: up, filled, 46% on S, 41% on Os, 13% on Pd", "0.10 (×2): down, filled, 56% on S, 24% on Os, 20% on Pd", "0.94: down, filled, 51% on Os, 38% on S, 12% on Pd", "1.18: down, filled, 50% on Os, 38% on S, 11% on Pd"], "r²SCAN+rVV10 with spin–orbit coupling": ["0.05 (×3): filled", "0.43: filled", "0.71: filled", "0.79: filled", "0.91: filled"]}, "charge_correction_eV": 0.71, "nearest_atoms": ["Os 0.00 0.00 -0.01", "S -0.59 2.12 0.61", "S 0.59 -2.12 -0.62", "S -2.13 -0.63 0.59", "S 2.13 0.63 -0.60", "S 3.31 -0.60 0.64", "S -3.31 0.60 -0.65", "S -0.57 -3.39 0.61", "S 0.57 3.39 -0.62"]}], "lowest_neutral_shapes_of_the_search": [{"method": "r²SCAN+rVV10, roughly, in the small cell", "above_the_lowest_eV": 0.0, "net_spin_μB": 2, "structure": "One Os lies on a site of Pd, with 4 S at 2.27 (×2) and 2.32 (×2) Å."}, {"method": "r²SCAN+rVV10, roughly, in the small cell", "above_the_lowest_eV": 0.96, "net_spin_μB": 2, "structure": "One Os lies 0.21 Å along the normal and 0.60 Å sideways from a site of Pd, with 5 S at 2.23, 2.34, 2.37, 2.43 and 2.45 Å. Of the host's atoms, these have drawn apart: S–S from 2.10 to 3.11 Å. The sheet bends by 0.6 Å across the cell."}], "run_times": ["r²SCAN+rVV10 single point in our DFT code (48 atoms): 17 s on 4 vCPUs (AMD EPYC).", "r²SCAN+rVV10 rough relaxations of the search, up to eight in turn, in our DFT code, 18 runs (48 atoms): 109 to 2,948 s each on 4 vCPUs (AMD EPYC 9755).", "relaxations with a learned potential, and not DFT (48 atoms): 10 s on one shared H100.", "r²SCAN+rVV10 single point in our DFT code, 7 runs (72 atoms): 37 to 151 s each on 16 vCPUs (AMD EPYC, AMD EPYC 9755, Intel Xeon).", "r²SCAN+rVV10 relaxation in our DFT code, 9 runs (72 atoms): 110 to 287 s each on 16 vCPUs (AMD EPYC 9755, Intel Xeon 6975P-C, Intel Xeon Platinum 8488C).", "HSE06 single point in our DFT code (72 atoms): 10 s on one H200.", "HSE06 relaxation in our DFT code, 9 runs (72 atoms): 13 to 33 s each on one H100.", "HSE06 search for a lower electronic state in our DFT code, 5 runs (72 atoms): 25 to 69 s each on one H100.", "r²SCAN+rVV10 search for a lower electronic state in our DFT code, 6 runs (72 atoms): 271 to 1,286 s each on 16 vCPUs (AMD EPYC 9755, Intel Xeon 6975P-C).", "screened hybrid single point in our DFT code (72 atoms): 21 s on one H200.", "screened hybrid single point with a search for a lower electronic state in our DFT code, 5 runs (72 atoms): 40 to 111 s each on one H100.", "rev-vdW-DF2 single point in our DFT code (72 atoms): 16 s on 16 vCPUs (AMD EPYC).", "rev-vdW-DF2 relaxation with a search for a lower electronic state in our DFT code, 5 runs (72 atoms): 56 to 300 s each on 16 vCPUs (AMD EPYC 9755, Intel Xeon Platinum 8488C).", "r²SCAN+rVV10 spin–orbit single point in our DFT code (72 atoms): 13 s on one H200.", "r²SCAN+rVV10 spin–orbit single point with a search for a lower electronic state in our DFT code, 5 runs (72 atoms): 16 to 41 s each on one H100."]}